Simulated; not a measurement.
{"material": "amorphous Al₆₃Ti₂₅La₁₂ oxide", "family": "amorphous high-κ oxides", "design": {"base": "Al", "second": "La", "second_percent": 12, "third": "Ti", "third_percent": 25, "fourth": null, "fourth_percent": 0, "nitrogen": 0}, "nominal_atomic_percent": {"Al": 24.0, "La": 4.57, "O": 61.9, "Ti": 9.52}, "method": "The learned potential PET-MAD-S 1.6 cooled 6 melts of about 99 atoms (starting temperature 2900 to 3500 K) at 63 to 77 K/ps, with its pressure corrected to DFT's, to 45% of their starting temperature, and then to 300 K in a few ps. r²SCAN+rVV10 then relaxed each glass's atoms and volume at 0 K. Springs kept the hot anions from pairing. So fast a quench leaves more disorder than a real glass has, and the composition may really crystallise or unmix. VASP then calculated the cells in r²SCAN+rVV10 at one k-point, without spin. A cell counts as relaxed if no force is over 0.15 eV/Å. A learned potential proposes how the ions follow a strain or a field, and directions in which it slides are pinned. That can leave one cell's modulus a fifth too high. The moduli are Voigt's averages, an upper bound. Neighbours are counted within 1.32 times the cation's usual distance to its three nearest anions, and their means are over the cations. The mean bond length averages each kind of bond's median. The formation energy is from the elements' crystals and molecules, whose runs had their own cutoff and k-meshes, with no correction. The electrons' responses are plain r²SCAN's. The spectrum is of independent electrons on a finer mesh, with the empty bands raised by HSE06's shift. Tauc's line is fitted where α is 30,000 to 200,000 per cm, and no gap is given where it ends well below the cells' lowest transitions. The index is at 633 nm, from ε∞ in a finite field, with that spectrum's dispersion.", "check_against_measurements": {"summary": "Against measurements on dense films and bulk glasses of oxides and oxynitrides, this method's mean error, and its root-mean-square error in a change, were: density 1% low and 5% (45 cases); Young's modulus 18% low and 21% (29 cases); index 1% high and 3% (34 cases); dielectric constant κ 3% low and 37% (76 cases); Tauc gap 13% low and 23% (31 cases, and 1 with no value). Over amorphous materials of all sorts, they were 1% high and 2% for 50 bond lengths, and 1% high and 13% for 53 coordination numbers. No formation energy or thermal conductivity was compared.", "properties": {"density": {"bar": "met", "least_change_taken_as_resolved": "12%"}, "Young's modulus": {"bar": "missed, with an error in a change of 21% (23% among films), against a bar of 11% and 64% for predicting no change", "least_change_taken_as_resolved": "26%"}, "refractive index": {"bar": "missed, with an error in a change of 4.1% among films, against a bar of 3.5% and 19% for predicting no change", "least_change_taken_as_resolved": "7%"}, "dielectric constant κ": {"bar": "missed, with an error in a change of 37% (45% among films), against a bar of 15% and 90% for predicting no change", "least_change_taken_as_resolved": "57%"}, "Tauc gap": {"bar": "missed, with an error in a change of 23%, against a bar of 9% and 39% for predicting no change", "least_change_taken_as_resolved": "26%"}, "mean bond length": {"bar": "missed, with an error in a change of 2.7% among films, against a bar of 2% and 22% for predicting no change", "least_change_taken_as_resolved": "4%"}, "mean coordination number": {"bar": "missed, with an error in a change of 13% (15% among films), against a bar of 10% and 69% for predicting no change", "least_change_taken_as_resolved": "17%"}}}, "density_g_per_cm3": {"mean": 3.882, "standard_error": 0.028, "cells": 6}, "youngs_modulus_gpa": {"mean": 133.685, "standard_error": 4.907, "cells": 6}, "refractive_index": {"mean": 1.899, "standard_error": 0.007, "cells": 4}, "static_dielectric_constant": {"mean": 12.687, "standard_error": 0.281, "cells": 4}, "tauc_gap_ev": {"mean": 4.652, "standard_error": 0.044, "cells": 4}, "mean_coordination": {"mean": 5.189, "standard_error": 0.041, "cells": 6}, "mean_bond_length_angstrom": {"mean": 1.971, "standard_error": 0.004, "cells": 6}, "formation_energy_ev_per_atom": {"mean": -3.327, "standard_error": 0.005, "cells": 6}, "reuss_lower_bound_on_youngs_modulus_gpa": 127.15, "neighbours": {"Al": {"O": {"number": 4.65, "median_distance_angstrom": 1.816}}, "La": {"O": {"number": 7.889, "median_distance_angstrom": 2.527}}, "O": {"Al": {"number": 1.802, "median_distance_angstrom": 1.816}, "La": {"number": 0.577, "median_distance_angstrom": 2.527}, "Ti": {"number": 0.813, "median_distance_angstrom": 1.917}}, "Ti": {"O": {"number": 5.263, "median_distance_angstrom": 1.917}}}, "spectrum": {"note": "Near and below the gap it includes the defect states that so fast a quench leaves.", "photon_energy_ev": [3.7, 4.2, 4.7, 5.2, 5.7, 6.2, 6.7, 7.2, 7.7], "epsilon_2": [0.0, 0.0, 0.048, 0.435, 1.382, 2.264, 2.475, 2.548, 2.943]}, "notes_on_the_results": {"remarks": ["HSE06's highest filled and lowest empty levels at Γ, which may be a defect's, lie 4.13, 4.60, 4.62, 4.50 eV apart in the cells. It puts the six levels on each side of the gap 1.30 eV further apart, on average, than r²SCAN does.", "Tauc's line is fitted to the cells' mean r²SCAN spectrum of independent electrons, raised by that much, where α is 30,000 to 200,000 cm⁻¹. α first reaches 10,000 cm⁻¹ at 4.90 eV and 100,000 cm⁻¹ at 5.45 eV.", "The cells' own indices are 1.908, 1.903, 1.879, 1.907, and those cells' mean density is 3.849 g/cm³."]}, "run_times": ["melt and quench on the learned potential PET-MAD-S 1.6 (with VASP's single points, to correct its pressure), 6 runs (97 to 102 atoms): 4,311 to 9,323 s each on 4 vCPUs (AMD EPYC, Intel Xeon).", "r²SCAN+rVV10 relaxation in VASP, 6 runs (97 to 102 atoms): 348 to 1,354 s each on 16 vCPUs (AMD EPYC, Intel Xeon).", "r²SCAN response to a field in VASP, 4 runs (97 to 102 atoms): 957 to 2,316 s each on 16 vCPUs (AMD EPYC, Intel Xeon).", "r²SCAN+rVV10 force constants in VASP, 4 runs (97 to 102 atoms): 688 to 1,110 s each on 16 vCPUs (AMD EPYC, Intel Xeon).", "r²SCAN+rVV10 elastic constants in VASP, 6 runs (97 to 102 atoms): 838 to 1,608 s each on 16 vCPUs (AMD EPYC, Intel Xeon).", "HSE06 levels in VASP, 4 runs (97 to 102 atoms): 227 to 290 s each on 16 vCPUs (AMD EPYC, Intel Xeon).", "r²SCAN optical spectrum in VASP, 4 runs (97 to 102 atoms): 820 to 1,160 s each on 16 vCPUs (AMD EPYC, Intel Xeon)."]}